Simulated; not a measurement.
{"formula": "CdS", "space_group": "F-43m", "property": "dielectric response", "method": {"name": "r²SCAN perturbation theory, at 0 K", "program": "dft", "known_error": "In our tests against measurements, in r²SCAN, electronic permittivities of main-group and closed-shell compounds were typically 4% too high (65 crystals), and static ones under 20 were 4% off (85, mostly measured at room temperature)."}, "notes": ["The indices and the reflectance, at normal incidence, hold well below the gap and above the vibrations, and the polarisability is by Clausius and Mossotti's relation.", "The listed frequencies are harmonic, at Γ and transverse, with each degenerate set given once. Stability away from Γ wasn't calculated.", "The static permittivity is for a cell that keeps its shape, so it leaves out any part from a piezoelectric strain.", "The remaining notes are on the crystal's structure and ground state.", "The gap in r²SCAN is typically 20 to 30% too narrow, by our tests."], "values": {"static_permittivity": 9.09, "electronic_permittivity": 5.5, "ionic_permittivity": 3.59, "refractive_index": 2.34, "principal_refractive_indices": [2.344, 2.344, 2.344], "birefringence": 0.0, "reflectance_below_the_gap": 0.162, "electronic_polarisability_Å3_per_formula_unit": 7.27, "static_permittivity_tensor": [[9.09, 0, 0], [0, 9.09, 0], [0, 0, 9.09]], "electronic_permittivity_tensor": [[5.5, 0, 0], [0, 5.5, 0], [0, 0, 5.5]], "born_charges_e": [{"site": "Cd", "mean": 2.19}, {"site": "S", "mean": -2.19}], "infrared_active_frequencies_cm-1": [228], "permittivity_that_each_adds": [3.59], "other_optical_frequencies_cm-1": [], "highest_polar_longitudinal_frequency_cm-1": 293}, "measured": ["Measured: electronic permittivity 5.27 (zincblende).", "Measured on CdS (F-43m): highest zone-centre phonon 246 cm⁻¹ (film, 4.1 nm, 100 K, in situ resonant Raman).", "Measured: refractive index 2.5 (hawleyite, at 589 nm).", "Measured on CdS (P63mc): size of the birefringence 0.03 (single crystal).", "Measured on CdS (P63mc): size of the birefringence 0.014 (single crystal, at 550 nm).", "Measured on CdS (P63mc): static permittivity 9.5 (single crystal, surface-wave substrate).", "Measured on CdS (hexagonal, P63mc): static permittivity 8.9 (single crystal).", "Measured: zone-centre LO phonon 305 cm⁻¹ (zincblende, approximate)."], "structure": {"cell": {"a": 5.878}, "sites": [["Cd", "4a", 0, 0, 0], ["S", "4c", 0.25, 0.25, 0.25]], "relaxed_in": "r²SCAN", "starting_structure": "a measured one from the Crystallography Open Database"}, "ground_state": {"method": "r²SCAN", "program": "dft", "energy_above_hull_meV_per_atom": 0, "magnetic_order": "none"}, "notes_on_the_results": {"notes": ["The ions' part of the static permittivity comes from the vibration at 228 cm⁻¹, whose kinetic energy is 78% S and 22% Cd."]}, "run_times": {"this_property": ["r²SCAN DFPT Γ-point phonons, permittivity and Born charges with their ground state (2 atoms, 7×7×7 k-mesh, 8×8×8 k-mesh for the field's response in a reduced basis): 30 s on 4 vCPUs (AMD EPYC)."]}}